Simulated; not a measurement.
{"formula": "Ba6SbP3", "space_group": "P2_1/m", "property": "refractive index and optical absorption", "method": {"name": "r²SCAN+rVV10 by independent particles, moved to HSE06's gap, without excitons, local fields, phonons or spin–orbit coupling", "program": "dft", "known_error": "In our tests on 54 crystals with direct gaps over 1.2 eV, it missed the refractive index measured below the gap by 3% on average, while Abbe numbers were about a quarter too high, and absorption near the edge was often only half the measured."}, "notes": ["If p, d or f levels of Sb form a band edge, spin–orbit coupling mixes them, which can brighten a weak or forbidden transition, though not one that parity forbids, and can shrink the spread between polarisations.", "The onsets share the error of HSE06's gap. In our tests on 150 semiconductors to which it gave 1 to 4 eV, HSE06 missed the measured gap by 0.3 eV on average, and was up to about 1 eV too narrow in ionic ones.", "The remaining notes are on the crystal's structure and ground state.", "Without spin–orbit coupling, a narrow gap in r²SCAN+rVV10 of a compound of Sb, Te, Hg or Tl can be too wide as well as too narrow."], "caution": "Some of these results are doubtful; see the notes after them.", "values": {"refractive_index_at_long_wavelengths": 2.77, "electronic_permittivity": 7.66, "refractive_index_at_589_nm": 3.38, "refractive_index_at_589_nm_by_polarisation": {"along b": 3.16, "at 50° from a": 3.32, "at 33° from c": 3.66}, "birefringence_at_long_wavelengths": 0.042, "birefringence_at_589_nm": 0.492, "abbe_number": null, "onset_of_direct_absorption_at_1_per_μm_eV": 1.14, "onset_above_band_gap_eV": 0.05, "onset_of_direct_absorption_at_10_per_μm_eV": 2.12, "direct_absorption_at_589_nm_per_μm": 9.9, "efficiency_of_an_ideal_solar_cell_0.5_μm_thick_by_direct_absorption_percent": 29.6}, "structure": {"cell": {"a": 12.9, "b": 4.836, "c": 13.345, "beta": 107.23}, "sites": [["Ba", "2e", 0.0307, 0.25, 0.398], ["Ba", "2e", 0.103, 0.25, 0.9432], ["Ba", "2e", 0.3789, 0.25, 0.5447], ["Ba", "2e", 0.58, 0.25, 0.9104], ["Ba", "2e", 0.6998, 0.25, 0.242], ["Ba", "2e", 0.7778, 0.25, 0.7271], ["Sb", "2e", 0.4408, 0.25, 0.3008], ["P", "2e", 0.0466, 0.25, 0.1693], ["P", "2e", 0.3376, 0.25, 0.912], ["P", "2e", 0.816, 0.25, 0.4945]], "relaxed_in": "r²SCAN+rVV10", "starting_structure": "a calculated one from the Alexandria database"}, "ground_state": {"method": "r²SCAN+rVV10", "program": "dft", "energy_above_hull_meV_per_atom": 17, "magnetic_order": "none"}, "notes_on_the_results": {"notes": ["Every transition is moved up by 0.31 eV, which makes the least direct gap 1.09 eV, as in HSE06. That is also its band gap.", "The transition across r²SCAN+rVV10's least direct gap, at Γ, is weak: its Kane energy 2|p|²/m is 0.70 eV, as a mean over polarisations. The first transition at that point whose mean Kane energy is 1 eV or more lies 1.19 eV higher.", "Some polarisation reaches 1 per μm at 1.10 eV, and at 1.84 eV all of them do, a spread of 0.75 eV. The first polarisation lies along b and the last at 24° from c, 90° apart.", "Up to 8 eV, the mean ε₂, smoothed, has a peak of 9.7 at 2.9 eV.", "Light of 589 nm lies above the direct gap, so the index there is the real part of a complex one, which we haven't tested and which can change fast with the wavelength. The mean index rises by 0.1047 from 656 to 486 nm, for an Abbe number of 22.8, which doesn't count, since the crystal absorbs at or near those wavelengths.", "Sunlight (AM1.5G) offers 44.3 mA/cm² above the band gap of 1.09 eV, of which a film 500 nm thick on a mirror, with no reflection at its front, absorbs 40.3. With only the radiative loss of a perfect absorber with that gap, a film's efficiency would be 29.6%."]}, "run_times": {"this_property": ["HSE06 single point with band energies (20 atoms, 15 k-points, bands at 9 k-points): 45 s on 32 vCPUs (Intel Xeon).", "r²SCAN+rVV10 single point with independent-particle optics, 2 runs (20 atoms, 48 k-points): 43 s (1 k-point for the optics, 95 empty bands) and 26 min (193 empty bands) on 16 vCPUs (AMD EPYC).", "Together these used 7.6 vCPU-hours."]}}